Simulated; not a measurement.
{"formula": "Ca2Hf7O16", "space_group": "R-3", "property": "point defect", "of": {"defect": "Ca on Hf's site", "site": ["Hf", "18f", 0.0016, 0.3725, 0.8859]}, "method": {"name": "HSE06 supercell at one k-point, with the atoms held where r²SCAN left them after a search in PBEsol, and corrected for its size", "program": "VASP 6.6.1, with our DFT code for the band gap and the permittivities, and pydefect 0.10.1 for the correction", "known_error": "This sort of defect wasn't checked systematically, but donors' levels deeper than 0.1 eV were 0.3 eV from measured ones on average, and anion vacancies' 0.5 eV; it binds localised holes less deeply than our study in r²SCAN, by up to 2 eV in the widest gaps."}, "notes": ["Charges from 0 to −2 were calculated, in a supercell of 75 atoms whose images lie 9.5 Å apart. There, at one mean-value k-point, away from Γ, VASP relaxed eleven defect structures with PBEsol, and then, with r²SCAN, the best at each charge that the defect held. A relaxation stops, often at its first step in the second functional, once it is predicted to gain under 4 meV more in the first or 8 meV in the second, and that gain is counted. One that runs out of steps may have up to 50 meV left. The size correction (after Kumagai and Oba) uses a static permittivity of 18.3 to 18.9 by axis. Of two sites it is on the one that is lowest at a charge of −2, by 0.69 eV in PBEsol. Its other charges were started only there, and on another site its levels may differ.", "VASP then ran HSE06 on three of the defect's structures and on the perfect cell, with the atoms held. Those are the states that were stable in r²SCAN or might become so, and the hybrid hasn't tested any other charge. The valence-band top is the perfect cell's highest level, moved by r²SCAN's step from its k-point to the true top, and the gap of 6.0 eV is HSE06's by our DFT code. These values leave out spin–orbit coupling, which hardly changes the ground state's gap.", "This Ca has no valence electron left to give once the defect's charge is −2, so at 0 the further holes are on the host's atoms. Only the nearest neighbours are listed, so longer bonds may be left out.", "The remaining notes are on the crystal's structure and ground state.", "The gap in r²SCAN is typically 20 to 30% too narrow, by our tests."], "caution": "Some of these results are doubtful; see the notes after them.", "values": {"host_band_gap_eV": 5.98, "stable_charges": [0, -1, -2], "further_charges_may_be_stable": true, "transition_levels": [{"charges": "0/-1", "above_valence_band_eV": 0.55, "below_conduction_band_eV": 5.42}, {"charges": "-1/-2", "above_valence_band_eV": 1.05, "below_conduction_band_eV": 4.93}]}, "structure": {"cell": {"a": 6.327, "c": 26.355}, "sites": [["Ca", "6c", 0, 0, 0.3333], ["Hf", "3a", 0, 0, 0], ["Hf", "18f", 0.0016, 0.3725, 0.8859], ["O", "6c", 0, 0, 0.238], ["O", "6c", 0, 0, 0.4263], ["O", "18f", 0.0076, 0.2882, 0.9596], ["O", "18f", 0.0135, 0.2876, 0.1361]], "relaxed_in": "r²SCAN", "starting_structure": "a calculated one from the Materials Project"}, "ground_state": {"method": "r²SCAN", "program": "our DFT code", "energy_above_hull_meV_per_atom": 3, "magnetic_order": "none"}, "notes_on_the_results": {"notes": ["As the Fermi level rises through the gap, the defect's charge goes from 0 to −1, then −2. (0/−1) lies 0.55 eV above the valence-band top and 5.42 eV below the conduction-band bottom. (−1/−2) lies 1.05 eV above the valence-band top and 4.93 eV below the conduction-band bottom. No positive state was found to be stable in the gap.", "Counting from the valence-band top, the study from r²SCAN's energies, in the same gap, has (0/−1) not settled; (−1/−2) at 1.39 eV. That study's energy at a charge of −1 isn't plain r²SCAN's, whose self-interaction tends to spread a carrier. The trapped hole's energy is taken from its orbital, as calculated in the same structure without that carrier.", "At a charge of −2, it has 7 O at 2.18 to 2.56 Å, where Hf had 7 O at 2.02 to 2.27 Å. At a charge of −1, with one unpaired electron and 89% of the atoms' spin on two O, it has 7 O at 2.19 to 2.54 Å, where Hf had 7 O at 2.02 to 2.27 Å. At a charge of 0, it has 7 O at 2.16 to 2.47 Å, where Hf had 7 O at 2.02 to 2.27 Å, and one O atom has moved 1.1 Å off its site, and two O have formed a bond of 1.51 Å.", "At a charge of 0, HSE06 leaves a force of 0.9 eV/Å, net of any in the perfect cell, on an atom, so that state might gain up to some tenths of an eV by relaxing. With self-interaction taken out, the study in r²SCAN traps a hole 1.39 eV from the valence-band top, at a charge of −1. Methods can differ by half an eV or more on such a carrier, even on one structure.", "No run was made at a positive charge, since the search stops where PBEsol shows no level of the defect's own for more holes, so such a state isn't ruled out.", "HSE06 often makes so wide a gap too narrow, by a few tenths of an eV or, in the widest, by over 2 eV, so levels may lie further from one edge or both than is given, and one just inside the true gap may be missed."]}, "run_times": {"this_property": ["Our DFT code, r²SCAN single point (25 atoms, 32 k-points): 12 s on 4 vCPUs (Intel Xeon 6975P-C).", "Our DFT code, HSE06 single point with band energies (25 atoms, 25 k-points, bands at 2 k-points): 86 s on 16 vCPUs (AMD EPYC).", "Our DFT code, r²SCAN single point with band energies (25 atoms, 81 k-points, bands at 4 k-points): 24 s on 4 vCPUs (Intel Xeon 6975P-C).", "Our DFT code, r²SCAN DFPT Γ-point phonons, permittivity and Born charges with their ground state (25 atoms, 32 k-points, further k-points of its own for the field's response): 3.0 min on 4 vCPUs (AMD EPYC 9R45).", "pydefect, finite-size charge corrections, 20 runs: 2 to 4 s each on 4 vCPUs, summing to 46 s.", "Its runs, timed or not, include those on the perfect crystal, and the semilocal search for the defect's structures."]}}